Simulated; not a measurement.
{"material": "amorphous Zr₁O₁.₂₂N₀.₅₂ on Si", "family": "amorphous insulators on silicon, germanium and other cubic channels", "design": {"channel": "Si", "host": "Zr", "guest": null, "share": 0.2, "nitrogen": 0.3}, "what": "one periodic stack of amorphous Zr₁O₁.₂₂N₀.₅₂ and Si(001), with two interfaces", "formula": "Zr42N26O61Si88", "method": "A stack is periodic, with two abrupt interfaces on Si(001), and has no native oxide, interlayer, hydrogen or fixed charge. The insulator has just enough extra anions to take the electrons of the faces' cut bonds. The insulator was melted and quenched between the faces by the learned potential PET-MAD, with every mass set to 25 u, under restraints that keep the channel whole, its back bonds free of anions, the anions apart and the film unpolarised. Then r²SCAN relaxed it for up to about eight steps at one k-point, with the channel's inner planes held, and lined up the two sides by the potentials at their atoms. The insulator's edges are medians over 6 cells of the glass alone, which PET-MAD quenched and r²SCAN relaxed. They are from PBE0 with 1/ε∞ of exact exchange, in one snapshot of PET-MAD's zero-point and 300 K vibrations. The channel's edges are HSE06's at r²SCAN's lattice, with the valence edge raised as spin–orbit coupling raises r²SCAN's. The code is our DFT code, but for the channel's lattice and spin–orbit shift and the glass's ε∞, which are VASP's.", "check_against_measurements": {"summary": "This method failed its check, against internal photoemission from one group on 12 channels and photoemission from seven groups on silicon. Between channels, a change in the insulator's conduction edge over the channel's valence edge was 0.68 eV off (root mean square), where 0.5 was allowed and predicting no change gives 0.70. A change of insulator was 0.69 eV off for electrons, against 0.64, and 0.87 for holes, against 0.92. Without silica, both were about twice as far off as predicting no change. Against internal photoemission, the conduction edges of insulators other than silica lay 0.5 eV too low on silicon, on average, and 0.5 eV too high on germanium. Barriers for holes were 0.7 eV too high on average, and Al₂O₃'s and HfO₂'s on silicon 0.9 to 2.3 eV too high. Nine of the alloy channels weren't compared, SiGe among them. The channel's gap, which the barrier for electrons subtracts, is unchecked, as are the density, the permittivity and the bonds.", "properties": {}}, "caveats": ["The potential feels no long-range field, and it sets where the ions near the interface end up, and so the interface's dipole. Melting eight pairs again in r²SCAN moved their mean barriers by up to 0.7 eV, and the standard errors leave that out.", "A stack has a gap if r²SCAN gives it over 0.3 eV at its one k-point. The others are averaged in, and the mean is unsound if they are the majority.", "By our own rule, a cell is partly crystallised if its cations' strongest Bragg peak is over half a perfect crystal's. Glassy ones have 0.15 to 0.4 of it, and some lie between.", "The hybrid's gaps of these glasses can miss those of real films by about 2 eV either way. Silica's is 9.9 eV against a measured 8.9 (Afanas'ev and Stesmans, 2000)."], "why_null": "On silicon, melts by this potential put the conduction edges of Al₂O₃, AlN and ZrO₂ 0.9 to 1.7 eV below those from internal photoemission, so such melts' barriers are left null where the cations are mostly Al or mostly Zr.", "against_photoemission": "This very pair wasn't compared. In the check's ZrO₂ on Si, the insulator's conduction edge over the channel's valence edge is 0.57 eV below the median of 3 series of measurements (whose values span 1.0 eV), and the barrier for holes is 0.30 eV above the median of 3 series of measurements (whose values span 0.6 eV). Nitrogen moves the valence edge, and this design may miss by another amount.", "this_stack": {"electron_barrier_ev": null, "hole_barrier_ev": null, "r2scan_gap_at_one_k_point_ev": 0.931}, "mean_of_all_stacks": {"electron_barrier_ev": null, "hole_barrier_ev": null, "percent_with_a_gap": 90.0}, "partly_crystallised": false, "strongest_bragg_peak_of_the_cations": 0.238, "mean_atom_of_the_channel_faces": {"bonds_to_insulator_anions": 2.0, "bonds_to_insulator_cations": 0.0, "bonds_along_the_face": 0.0, "share_with_under_four_bonds": 0.0}, "largest_force_left_ev_angstrom": 0.116, "quench_ps": 13.8, "structure_from_learned_potential": {"lattice_angstrom": [[10.88, 0.0, 0.0], [0.0, 10.88, 0.0], [0.0, 0.0, 30.733]], "sites_fractional": [["Si", 0.9933, 0.9749, 0.4456], ["Si", 0.2725, 0.2494, 0.4408], ["Si", 0.9969, 0.5159, 0.4478], ["Si", 0.2116, 0.7291, 0.4507], ["Si", 0.5102, 0.0226, 0.4536], ["Si", 0.7086, 0.2266, 0.4437], ["Si", 0.467, 0.4712, 0.4442], ["Si", 0.7835, 0.7836, 0.4468], ["Si", 0.1153, 0.3688, 0.4043], ["Si", 0.3819, 0.1139, 0.3982], ["Si", 0.1249, 0.8695, 0.399], ["Si", 0.3658, 0.6283, 0.4053], ["Si", 0.6142, 0.3726, 0.3976], ["Si", 0.8725, 0.1229, 0.4042], ["Si", 0.6252, 0.8835, 0.4055], ["Si", 0.8707, 0.6292, 0.399], ["Si", 0.9951, 0.2476, 0.357], ["Si", 0.2489, 0.9964, 0.3548], ["Si", 0.9994, 0.7476, 0.3538], ["Si", 0.2449, 0.4987, 0.358], ["Si", 0.4961, 0.2459, 0.3528], ["Si", 0.749, 0.0001, 0.3567], ["Si", 0.4996, 0.7517, 0.3595], ["Si", 0.7467, 0.5001, 0.355], ["Si", 0.125, 0.125, 0.3098], ["Si", 0.375, 0.375, 0.3098], ["Si", 0.125, 0.625, 0.3098], ["Si", 0.375, 0.875, 0.3098], ["Si", 0.625, 0.125, 0.3098], ["Si", 0.875, 0.375, 0.3098], ["Si", 0.625, 0.625, 0.3098], ["Si", 0.875, 0.875, 0.3098], ["Si", 0.0, 0.0, 0.2655], ["Si", 0.25, 0.25, 0.2655], ["Si", 0.0, 0.5, 0.2655], ["Si", 0.25, 0.75, 0.2655], ["Si", 0.5, 0.0, 0.2655], ["Si", 0.75, 0.25, 0.2655], ["Si", 0.5, 0.5, 0.2655], ["Si", 0.75, 0.75, 0.2655], ["Si", 0.125, 0.375, 0.2213], ["Si", 0.375, 0.125, 0.2213], ["Si", 0.125, 0.875, 0.2213], ["Si", 0.375, 0.625, 0.2213], ["Si", 0.625, 0.375, 0.2213], ["Si", 0.875, 0.125, 0.2213], ["Si", 0.625, 0.875, 0.2213], ["Si", 0.875, 0.625, 0.2213], ["Si", 0.0, 0.25, 0.177], ["Si", 0.25, 0.0, 0.177], ["Si", 0.0, 0.75, 0.177], ["Si", 0.25, 0.5, 0.177], ["Si", 0.5, 0.25, 0.177], ["Si", 0.75, 0.0, 0.177], ["Si", 0.5, 0.75, 0.177], ["Si", 0.75, 0.5, 0.177], ["Si", 0.125, 0.125, 0.1328], ["Si", 0.375, 0.375, 0.1328], ["Si", 0.125, 0.625, 0.1328], ["Si", 0.375, 0.875, 0.1328], ["Si", 0.625, 0.125, 0.1328], ["Si", 0.875, 0.375, 0.1328], ["Si", 0.625, 0.625, 0.1328], ["Si", 0.875, 0.875, 0.1328], ["Si", 0.0063, 0.994, 0.0891], ["Si", 0.2479, 0.2557, 0.0894], ["Si", 0.9969, 0.5102, 0.0848], ["Si", 0.2472, 0.7559, 0.0848], ["Si", 0.4953, 0.0038, 0.0851], ["Si", 0.7487, 0.2486, 0.0903], ["Si", 0.5067, 0.4971, 0.0874], ["Si", 0.7462, 0.751, 0.0821], ["Si", 0.1365, 0.389, 0.0443], ["Si", 0.3643, 0.1364, 0.0417], ["Si", 0.1213, 0.886, 0.0356], ["Si", 0.3844, 0.6297, 0.0449], ["Si", 0.6315, 0.3656, 0.042], ["Si", 0.8816, 0.1257, 0.0504], ["Si", 0.6206, 0.8882, 0.0364], ["Si", 0.8751, 0.6273, 0.0319], ["Si", 0.0071, 0.2531, 0.0093], ["Si", 0.211, 0.0583, 0.9931], ["Si", 0.9728, 0.7925, 0.9865], ["Si", 0.285, 0.4917, 0.9987], ["Si", 0.4743, 0.2727, 0.9967], ["Si", 0.7774, 0.0097, 0.9988], ["Si", 0.4887, 0.7537, 0.9934], ["Si", 0.7893, 0.4424, 0.9944], ["N", 0.103, 0.6211, 0.463], ["O", 0.1144, 0.7126, 0.6701], ["N", 0.9133, 0.3316, 0.6072], ["Zr", 0.9083, 0.3179, 0.5401], ["O", 0.5731, 0.4108, 0.8778], ["O", 0.1336, 0.4363, 0.6807], ["O", 0.2958, 0.4495, 0.607], ["O", 0.8451, 0.7867, 0.6795], ["Zr", 0.4486, 0.0517, 0.906], ["O", 0.6138, 0.2598, 0.6158], ["O", 0.5665, 0.1566, 0.8699], ["O", 0.3374, 0.443, 0.7951], ["Zr", 0.7539, 0.8119, 0.812], ["O", 0.7512, 0.1098, 0.9561], ["Zr", 0.9237, 0.9638, 0.5371], ["Zr", 0.2346, 0.2661, 0.8245], ["O", 0.0728, 0.0098, 0.4911], ["O", 0.2509, 0.5633, 0.9521], ["N", 0.7328, 0.0889, 0.6778], ["O", 0.2896, 0.3707, 0.8763], ["O", 0.242, 0.9558, 0.7601], ["N", 0.6918, 0.7519, 0.7507], ["O", 0.5772, 0.0759, 0.5678], ["O", 0.8152, 0.2377, 0.8749], ["O", 0.0634, 0.0104, 0.5818], ["Zr", 0.2559, 0.5771, 0.6558], ["N", 0.259, 0.2227, 0.5952], ["Zr", 0.7347, 0.5194, 0.499], ["O", 0.5952, 0.9346, 0.9267], ["O", 0.3637, 0.364, 0.4592], ["O", 0.102, 0.2, 0.6646], ["Zr", 0.4381, 0.3652, 0.7445], ["O", 0.4471, 0.8858, 0.8706], ["O", 0.3729, 0.8095, 0.9627], ["O", 0.09, 0.3422, 0.5478], ["N", 0.273, 0.2316, 0.7501], ["O", 0.5498, 0.5007, 0.611], ["Zr", 0.385, 0.8456, 0.6421], ["Zr", 0.5872, 0.0668, 0.6375], ["N", 0.1868, 0.86, 0.8689], ["Zr", 0.4031, 0.4627, 0.9102], ["O", 0.5857, 0.6503, 0.6827], ["O", 0.3593, 0.6791, 0.608], ["Zr", 0.769, 0.6211, 0.7066], ["O", 0.4716, 0.0044, 0.7866], ["O", 0.638, 0.6675, 0.8387], ["O", 0.5827, 0.4729, 0.7705], ["Zr", 0.5787, 0.8911, 0.5479], ["O", 0.5664, 0.6785, 0.9552], ["Zr", 0.923, 0.2793, 0.8166], ["O", 0.0945, 0.156, 0.9787], ["N", 0.8645, 0.9008, 0.9721], ["Zr", 0.2108, 0.7884, 0.7306], ["O", 0.5631, 0.6896, 0.5542], ["Zr", 0.3927, 0.0728, 0.7286], ["O", 0.2677, 0.518, 0.5275], ["O", 0.1495, 0.6425, 0.7647], ["Zr", 0.726, 0.9173, 0.7095], ["Zr", 0.7498, 0.4017, 0.6254], ["O", 0.1163, 0.617, 0.8514], ["O", 0.0522, 0.7476, 0.9416], ["Zr", 0.189, 0.0678, 0.6236], ["N", 0.0726, 0.1965, 0.8467], ["Zr", 0.6115, 0.238, 0.5381], ["O", 0.4285, 0.1463, 0.6602], ["Zr", 0.2591, 0.7317, 0.9195], ["O", 0.7195, 0.4253, 0.9477], ["Zr", 0.1063, 0.2954, 0.725], ["O", 0.0764, 0.3852, 0.7891], ["O", 0.8516, 0.4624, 0.825], ["Zr", 0.6212, 0.1015, 0.8076], ["Zr", 0.5779, 0.7654, 0.8975], ["N", 0.8861, 0.8829, 0.4705], ["Zr", 0.2837, 0.607, 0.8189], ["N", 0.3912, 0.3931, 0.9765], ["O", 0.7775, 0.7861, 0.8901], ["N", 0.4579, 0.3404, 0.5519], ["N", 0.3831, 0.6364, 0.8809], ["O", 0.7382, 0.2467, 0.794], ["Zr", 0.9935, 0.5779, 0.7956], ["N", 0.5438, 0.2052, 0.7434], ["O", 0.3951, 0.4222, 0.6838], ["Zr", 0.5004, 0.7524, 0.7347], ["O", 0.7006, 0.9667, 0.8455], ["Zr", 0.4348, 0.5464, 0.5571], ["N", 0.3636, 0.7496, 0.7839], ["N", 0.6018, 0.142, 0.4734], ["N", 0.797, 0.5945, 0.6312], ["O", 0.7482, 0.9979, 0.7666], ["O", 0.2547, 0.1798, 0.4895], ["Zr", 0.9696, 0.6928, 0.6265], ["Zr", 0.109, 0.6354, 0.5306], ["Zr", 0.4267, 0.3178, 0.6253], ["O", 0.311, 0.945, 0.5861], ["O", 0.7367, 0.3918, 0.6921], ["N", 0.439, 0.9529, 0.4975], ["O", 0.7261, 0.6961, 0.4854], ["Zr", 0.1007, 0.3511, 0.6185], ["O", 0.5149, 0.2004, 0.9506], ["Zr", 0.2729, 0.3169, 0.5349], ["O", 0.7566, 0.8963, 0.5508], ["Zr", 0.7429, 0.2293, 0.7243], ["O", 0.7478, 0.3193, 0.4851], ["N", 0.2223, 0.7814, 0.5056], ["Zr", 0.7926, 0.9695, 0.908], ["Zr", 0.1328, 0.0547, 0.888], ["N", 0.5654, 0.8702, 0.6162], ["O", 0.8594, 0.1401, 0.5351], ["O", 0.0823, 0.5584, 0.6022], ["N", 0.5206, 0.9191, 0.7008], ["Zr", 0.2606, 0.96, 0.5206], ["O", 0.934, 0.2331, 0.7464], ["N", 0.9256, 0.4929, 0.4991], ["Zr", 0.6848, 0.2659, 0.9154], ["O", 0.9075, 0.3462, 0.9857], ["O", 0.908, 0.5561, 0.7385], ["Zr", 0.321, 0.922, 0.8215], ["O", 0.2608, 0.9587, 0.6747], ["Zr", 0.6638, 0.4873, 0.8266], ["Zr", 0.6234, 0.6727, 0.6193], ["O", 0.9913, 0.7639, 0.5669], ["N", 0.3063, 0.0975, 0.8543], ["O", 0.5333, 0.5111, 0.4906], ["N", 0.9642, 0.9691, 0.8835], ["N", 0.3458, 0.7132, 0.6936], ["O", 0.2695, 0.0428, 0.9429], ["N", 0.9249, 0.7493, 0.8125], ["Zr", 0.0044, 0.788, 0.8733], ["O", 0.7264, 0.4108, 0.5548]]}, "structure_after_r2scan": {"lattice_angstrom": [[10.88, 0.0, 0.0], [0.0, 10.88, 0.0], [0.0, 0.0, 30.733]], "sites_fractional": [["Si", 0.9973, 0.9744, 0.4469], ["Si", 0.2732, 0.2517, 0.4396], ["Si", 0.9925, 0.5226, 0.4493], ["Si", 0.2169, 0.724, 0.4492], ["Si", 0.517, 0.021, 0.4523], ["Si", 0.7124, 0.2311, 0.444], ["Si", 0.4715, 0.4679, 0.4423], ["Si", 0.781, 0.7917, 0.4474], ["Si", 0.1134, 0.3715, 0.4054], ["Si", 0.3819, 0.113, 0.3982], ["Si", 0.1266, 0.868, 0.3994], ["Si", 0.3697, 0.6256, 0.4042], ["Si", 0.6183, 0.3709, 0.3965], ["Si", 0.8783, 0.126, 0.4058], ["Si", 0.6285, 0.8858, 0.4036], ["Si", 0.8691, 0.6329, 0.4004], ["Si", 0.9967, 0.249, 0.3568], ["Si", 0.2488, 0.9959, 0.3545], ["Si", 0.9988, 0.7483, 0.3539], ["Si", 0.2451, 0.498, 0.3577], ["Si", 0.4966, 0.2452, 0.3525], ["Si", 0.7531, 0.0039, 0.3565], ["Si", 0.5012, 0.7523, 0.3584], ["Si", 0.7483, 0.5019, 0.3551], ["Si", 0.125, 0.125, 0.3098], ["Si", 0.375, 0.375, 0.3098], ["Si", 0.125, 0.625, 0.3098], ["Si", 0.375, 0.875, 0.3098], ["Si", 0.625, 0.125, 0.3098], ["Si", 0.875, 0.375, 0.3098], ["Si", 0.625, 0.625, 0.3098], ["Si", 0.875, 0.875, 0.3098], ["Si", 0.0, 0.0, 0.2655], ["Si", 0.25, 0.25, 0.2655], ["Si", 0.0, 0.5, 0.2655], ["Si", 0.25, 0.75, 0.2655], ["Si", 0.5, 0.0, 0.2655], ["Si", 0.75, 0.25, 0.2655], ["Si", 0.5, 0.5, 0.2655], ["Si", 0.75, 0.75, 0.2655], ["Si", 0.125, 0.375, 0.2213], ["Si", 0.375, 0.125, 0.2213], ["Si", 0.125, 0.875, 0.2213], ["Si", 0.375, 0.625, 0.2213], ["Si", 0.625, 0.375, 0.2213], ["Si", 0.875, 0.125, 0.2213], ["Si", 0.625, 0.875, 0.2213], ["Si", 0.875, 0.625, 0.2213], ["Si", 0.0, 0.25, 0.177], ["Si", 0.25, 0.0, 0.177], ["Si", 0.0, 0.75, 0.177], ["Si", 0.25, 0.5, 0.177], ["Si", 0.5, 0.25, 0.177], ["Si", 0.75, 0.0, 0.177], ["Si", 0.5, 0.75, 0.177], ["Si", 0.75, 0.5, 0.177], ["Si", 0.125, 0.125, 0.1328], ["Si", 0.375, 0.375, 0.1328], ["Si", 0.125, 0.625, 0.1328], ["Si", 0.375, 0.875, 0.1328], ["Si", 0.625, 0.125, 0.1328], ["Si", 0.875, 0.375, 0.1328], ["Si", 0.625, 0.625, 0.1328], ["Si", 0.875, 0.875, 0.1328], ["Si", 0.0074, 0.9921, 0.089], ["Si", 0.2502, 0.2533, 0.0895], ["Si", 0.9987, 0.5077, 0.0849], ["Si", 0.2484, 0.7542, 0.0849], ["Si", 0.4975, 0.0004, 0.0854], ["Si", 0.7502, 0.2463, 0.09], ["Si", 0.5085, 0.4947, 0.0872], ["Si", 0.7482, 0.7476, 0.0819], ["Si", 0.1376, 0.385, 0.0446], ["Si", 0.3666, 0.1311, 0.0421], ["Si", 0.1221, 0.8811, 0.0352], ["Si", 0.3832, 0.6251, 0.0449], ["Si", 0.6327, 0.3614, 0.0412], ["Si", 0.8806, 0.1204, 0.0501], ["Si", 0.6223, 0.884, 0.0363], ["Si", 0.8766, 0.6222, 0.031], ["Si", 0.0092, 0.2471, 0.0103], ["Si", 0.213, 0.0526, 0.9941], ["Si", 0.9743, 0.7865, 0.986], ["Si", 0.2876, 0.4837, 0.9989], ["Si", 0.4773, 0.265, 0.997], ["Si", 0.7803, 0.9999, 0.998], ["Si", 0.4931, 0.7458, 0.9944], ["Si", 0.7916, 0.4344, 0.9935], ["N", 0.1055, 0.6208, 0.465], ["O", 0.1194, 0.7094, 0.6717], ["N", 0.9176, 0.332, 0.606], ["Zr", 0.9075, 0.3285, 0.5376], ["O", 0.5766, 0.3884, 0.8769], ["O", 0.1402, 0.4294, 0.6813], ["O", 0.3021, 0.4421, 0.6063], ["O", 0.8551, 0.7885, 0.6814], ["Zr", 0.4535, 0.0349, 0.9075], ["O", 0.6178, 0.2499, 0.6134], ["O", 0.5718, 0.135, 0.8712], ["O", 0.3424, 0.4314, 0.7955], ["Zr", 0.7546, 0.7789, 0.8181], ["O", 0.7517, 0.0989, 0.9558], ["Zr", 0.9283, 0.9731, 0.5393], ["Zr", 0.2394, 0.2555, 0.8243], ["O", 0.0814, 0.0018, 0.4926], ["O", 0.2519, 0.5527, 0.952], ["N", 0.7386, 0.0833, 0.6734], ["O", 0.2948, 0.3553, 0.8769], ["O", 0.2509, 0.946, 0.7586], ["N", 0.699, 0.76, 0.7521], ["O", 0.5992, 0.0612, 0.5641], ["O", 0.8143, 0.198, 0.8752], ["O", 0.0468, 0.009, 0.5894], ["Zr", 0.2601, 0.569, 0.6544], ["N", 0.2542, 0.2181, 0.5942], ["Zr", 0.7235, 0.5415, 0.5059], ["O", 0.5978, 0.9236, 0.9269], ["O", 0.3673, 0.3636, 0.4577], ["O", 0.1012, 0.196, 0.6653], ["Zr", 0.4432, 0.3607, 0.7435], ["O", 0.4574, 0.8734, 0.8682], ["O", 0.3835, 0.7988, 0.9597], ["O", 0.0912, 0.3541, 0.546], ["N", 0.2784, 0.2221, 0.7486], ["O", 0.5534, 0.4897, 0.6146], ["Zr", 0.3857, 0.8379, 0.6369], ["Zr", 0.5948, 0.0556, 0.6335], ["N", 0.1961, 0.8507, 0.8687], ["Zr", 0.4105, 0.4456, 0.9101], ["O", 0.5988, 0.6397, 0.6863], ["O", 0.3609, 0.6723, 0.6041], ["Zr", 0.7818, 0.6268, 0.7083], ["O", 0.4804, 0.9955, 0.7843], ["O", 0.6463, 0.6364, 0.8418], ["O", 0.5839, 0.4688, 0.77], ["Zr", 0.6041, 0.8716, 0.5433], ["O", 0.5771, 0.6688, 0.9585], ["Zr", 0.9261, 0.2648, 0.8178], ["O", 0.0981, 0.1508, 0.9803], ["N", 0.8675, 0.8944, 0.9705], ["Zr", 0.219, 0.7776, 0.7301], ["O", 0.5956, 0.6567, 0.5542], ["Zr", 0.3978, 0.0665, 0.7264], ["O", 0.2803, 0.5137, 0.5275], ["O", 0.1562, 0.6328, 0.7655], ["Zr", 0.7368, 0.9223, 0.7102], ["Zr", 0.7524, 0.3922, 0.6266], ["O", 0.1314, 0.6076, 0.8526], ["O", 0.0537, 0.7385, 0.9415], ["Zr", 0.1858, 0.064, 0.6248], ["N", 0.0782, 0.1851, 0.8471], ["Zr", 0.6207, 0.2305, 0.5364], ["O", 0.4362, 0.1373, 0.6576], ["Zr", 0.2645, 0.7157, 0.919], ["O", 0.724, 0.4127, 0.9462], ["Zr", 0.1104, 0.2884, 0.725], ["O", 0.085, 0.3722, 0.7902], ["O", 0.8655, 0.4444, 0.8289], ["Zr", 0.6257, 0.0965, 0.8073], ["Zr", 0.5782, 0.7488, 0.8998], ["N", 0.8838, 0.89, 0.4711], ["Zr", 0.2958, 0.5977, 0.8183], ["N", 0.3946, 0.3859, 0.9771], ["O", 0.7692, 0.7814, 0.8904], ["N", 0.4614, 0.3328, 0.5517], ["N", 0.3932, 0.6227, 0.8816], ["O", 0.7283, 0.2614, 0.7974], ["Zr", 0.004, 0.5611, 0.7975], ["N", 0.5451, 0.2003, 0.7432], ["O", 0.3991, 0.4137, 0.6826], ["Zr", 0.5102, 0.751, 0.7326], ["O", 0.7179, 0.9559, 0.8381], ["Zr", 0.4441, 0.5322, 0.5573], ["N", 0.3719, 0.7399, 0.7819], ["N", 0.6057, 0.1422, 0.4718], ["N", 0.8048, 0.5914, 0.634], ["O", 0.7543, 0.0374, 0.7597], ["O", 0.2554, 0.1801, 0.488], ["Zr", 0.9791, 0.6913, 0.6271], ["Zr", 0.1297, 0.6381, 0.5314], ["Zr", 0.4312, 0.3094, 0.6247], ["O", 0.3007, 0.9401, 0.5839], ["O", 0.7436, 0.3774, 0.6918], ["N", 0.4555, 0.9454, 0.4972], ["O", 0.7065, 0.7248, 0.4883], ["Zr", 0.1021, 0.3487, 0.6179], ["O", 0.5171, 0.1923, 0.9505], ["Zr", 0.2736, 0.3132, 0.5345], ["O", 0.7782, 0.887, 0.5583], ["Zr", 0.7459, 0.2163, 0.7249], ["O", 0.7434, 0.3228, 0.4867], ["N", 0.2397, 0.7757, 0.5035], ["Zr", 0.7964, 0.968, 0.9045], ["Zr", 0.14, 0.0429, 0.8877], ["N", 0.5627, 0.853, 0.61], ["O", 0.8602, 0.1467, 0.5342], ["O", 0.0952, 0.5547, 0.6066], ["N", 0.5334, 0.9157, 0.6963], ["Zr", 0.2758, 0.9542, 0.5179], ["O", 0.9345, 0.2278, 0.7489], ["N", 0.91, 0.5025, 0.498], ["Zr", 0.6864, 0.2505, 0.9162], ["O", 0.9107, 0.3389, 0.9853], ["O", 0.9077, 0.544, 0.7423], ["Zr", 0.3309, 0.9144, 0.8206], ["O", 0.2683, 0.9546, 0.6731], ["Zr", 0.6727, 0.454, 0.825], ["Zr", 0.6297, 0.66, 0.6217], ["O", 0.0125, 0.7558, 0.5677], ["N", 0.3114, 0.0859, 0.8535], ["O", 0.5367, 0.5098, 0.489], ["N", 0.9716, 0.9558, 0.8838], ["N", 0.3547, 0.7085, 0.6906], ["O", 0.2707, 0.0336, 0.9436], ["N", 0.928, 0.7266, 0.8165], ["Zr", 0.0163, 0.7777, 0.8741], ["O", 0.7295, 0.4123, 0.5565]]}, "definitions": "The barrier for holes is the channel's valence edge less the insulator's, and that for electrons is the insulator's conduction edge less the channel's. By our own rule, the glass's valence edge passes over one filled level for every 20 anions, which in oxides usually puts it 0.2 to 0.7 eV under the highest, and with nitrogen can put it further. Its conduction edge passes over up to as many empty levels that are spread over fewer than ten atoms.", "run_times": ["r²SCAN and HSE06 on the channel's crystal in our DFT code (8 atoms): 26 s on 16 vCPUs (Intel Xeon).", "melt, quench and vibrations of the glass with PET-MAD, 6 runs (104 atoms): 971 to 1,063 s each on 4 vCPUs (Intel Xeon).", "r²SCAN relaxation of the glass in our DFT code, 6 runs (104 atoms): 170 to 737 s each on 16 vCPUs (AMD EPYC, Intel Xeon).", "levels of the glass in our DFT code, once with HSE06 and twice with dielectric-dependent PBE0, 6 runs (104 atoms): 196 to 288 s each on 16 vCPUs (AMD EPYC).", "melt and quench of the insulator on the channel with PET-MAD, 10 runs (217 atoms): 793 to 1,263 s each on 16 vCPUs (AMD EPYC, Intel Xeon).", "r²SCAN relaxation of the stack in our DFT code, 10 runs (217 atoms): 101 to 197 s each on 16 vCPUs (AMD EPYC, Intel Xeon)."]}